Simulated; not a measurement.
{"material": "Bi(0001) on CeO₂(110) (fluorite structure)", "family": "metal films on oxides and halides", "design": {"metal": "Bi(0001)", "substrate": "CeO2(110)"}, "interface": "Bi(0001) on CeO₂(110) (fluorite structure)", "metal_structure": "α-arsenic", "model": "A clean film on a clean face, at 0 K. It is strained to a common cell with at least six of its atoms to a layer, and never to a smaller one or a multiple of that, even where the two lattices match, so it usually meets the face at many different sites. The work of adhesion is the work to part them, or twice the metal's surface energy if that is less. The contact angle follows from it by the Young–Dupré equation.", "method": "r²SCAN+rVV10 with PAW at 450 eV, in the DFT code. The learned potential PET-MAD searched for the face's reconstruction and the film's placing, and DFT relaxed the lowest that it found, with the ceramic's lower half held and the film's outer layers rigid. There is no dipole correction. Each material's crystal and surface energy, and an insulator's band edges, were calculated once beforehand, and aren't among this design's timed runs.", "check_against_measurements": {"summary": "The work of adhesion was compared with published wetting, mostly read at second hand (Harding 1970, Ogino 1973, Li 1992, Gladkikh 2015, and others). Nearly all is of liquid drops, whose works were divided by 0.78, the median ratio of the liquids' measured tensions to the calculated surface energies. On 46 pairs, changes were 0.73 J/m² off, against 0.84 for predicting none, but changes of substrate alone were no better than predicting none, and Fe, Co and Ni on silica came out about 1 J/m² too low. So the least change is supported only for a change of metal. A single contact angle, fitted to all pairs, does better, at 0.60. Pairs that reacted in the laboratory were left out, though some are allowed here, such as Ti on MgO. The angle was not scored, and the height and the barrier are unchecked. Three pairs that were found later, on Y₂O₃ and BaTiO₃, were missed by 0.4 to 0.6 J/m², and leave those figures nearly as they are. Only 16 of the listed crystals were compared, so the rest are unchecked, as are films of Sb, Bi and compounds.", "properties": {"work of adhesion": {"bar": "missed, with an error in a change of 0.73 J/m² where at most 0.45 was allowed, and 73% of signs right where 80% were needed", "least_change_taken_as_resolved": "0.8 J/m²"}}, "failed": {"a work of adhesion's change between two substrates": "an error in a change of 0.68 J/m², against a bar of 0.45 and 0.60 for predicting no change"}}, "warnings": ["There is no Hubbard U, and no spin unless the metal is a magnet, so electrons that pass to the oxide's cations are poorly described.", "There is no spin–orbit coupling, which weakens the bonds of metallic bismuth, and lowers the conduction edge of a compound of lead or bismuth."], "work_of_adhesion_J_per_m2": 0.45, "work_to_part_J_per_m2": 0.45, "work_to_part_before_sides_relax_J_per_m2": 0.7, "work_to_part_by_PET_MAD_J_per_m2": 0.32, "given_back_as_sides_relax_J_per_m2": {"film": 0.14, "ceramic": 0.11}, "contact_angle_degrees": 64, "metal_surface_energy_J_per_m2": 0.31, "ceramic_surface_energy_mean_of_both_faces_J_per_m2": 1.46, "first_layer_above_highest_ceramic_atom_angstrom": 2.44, "first_layer_to_nearest_ceramic_atom": {"Bi–Ce": {"least_angstrom": 3.37, "mean_angstrom": 3.57, "film_atoms": 7, "film_atoms_near_the_least": 6, "near_means_within_angstrom": 0.35}, "Bi–O": {"least_angstrom": 2.29, "mean_angstrom": 2.92, "film_atoms": 7, "film_atoms_near_the_least": 2, "near_means_within_angstrom": 0.35}}, "in_the_top_angstrom_of_a_cell_of_the_bare_face": "2 O and 1 Ce", "area_angstrom2": 124.7, "film_principal_strains": [0.0279, -0.0209], "angle_as_laid_between_film_shortest_in_plane_bond_and_face_shortest_repeat_degrees": 31.2, "k_mesh": [4, 2, 1], "electron_barrier_with_HSE06_edges_eV": 1.08, "ceramic_HSE06_gap_on_its_mesh_eV": 3.7, "barrier_range_over_the_middle_atoms_eV": 0.16, "barrier_definition": "The bulk's HSE06 conduction edge, lined up on the electrostatic potential at the slab's middle atoms, less the slab's r²SCAN+rVV10 Fermi level. The range is the span of those atoms' line-ups. That span is between single sites of a thin, relaxed slab, and isn't the mean's error. In 173 test designs the innermost atoms alone moved the mean by at most about 0.25 eV.", "bulk_HSE06_and_r2SCAN_edges_seconds_on_16_CPUs": 5, "crystals": ["Bi is indexed in R-3m, with a = 4.521 Å, c = 12.034 Å, as DFT relaxed it. It started from the Crystallography Open Database's entry 9009658, which PET-MAD relaxed first."], "structure_relaxed_by_PET_MAD": {"cell_angstrom": [[-7.666, 0.0, 0.0], [-3.833, -16.263, 0.0], [0.0, 0.0, 31.175]], "elements": ["Ce", "Ce", "Ce", "Ce", "Ce", "Ce", "O", "O", "O", "O", "O", "O", "O", "O", "O", "O", "O", "O", "Ce", "Ce", "Ce", "Ce", "Ce", "Ce", "O", "O", "O", "O", "O", "O", "O", "O", "O", "O", "O", "O", "Ce", "Ce", "Ce", "Ce", "Ce", "Ce", "O", "O", "O", "O", "O", "O", "O", "O", "O", "O", "O", "O", "Ce", "Ce", "Ce", "Ce", "Ce", "Ce", "O", "O", "O", "O", "O", "O", "O", "O", "O", "O", "O", "O", "Ce", "Ce", "Ce", "Ce", "Ce", "Ce", "O", "O", "O", "O", "O", "O", "O", "O", "O", "O", "O", "O", "Bi", "Bi", "Bi", "Bi", "Bi", "Bi", "Bi", "Bi", "Bi", "Bi", "Bi", "Bi", "Bi", "Bi", "Bi", "Bi", "Bi", "Bi", "Bi", "Bi", "Bi", "Bi", "Bi", "Bi", "Bi", "Bi", "Bi", "Bi", "Bi", "Bi", "Bi", "Bi", "Bi", "Bi", "Bi", "Bi", "Bi", "Bi", "Bi", "Bi", "Bi", "Bi"], "positions_angstrom": [[-5.751, -8.131, 5.626], [-5.751, -2.71, 5.626], [-1.918, -8.131, 5.626], [-1.918, -2.71, 5.626], [-5.751, -13.552, 5.626], [-9.584, -13.552, 5.626], [-7.665, -9.412, 5.5], [-7.665, -3.991, 5.5], [-3.831, -9.412, 5.5], [-3.831, -3.991, 5.5], [-7.665, -14.833, 5.5], [-3.831, -14.833, 5.5], [-7.666, -6.844, 5.504], [-7.666, -1.423, 5.504], [-3.833, -6.844, 5.504], [-3.833, -1.423, 5.504], [-7.666, -12.265, 5.504], [-3.833, -12.265, 5.504], [-7.666, -10.842, 7.311], [-7.666, -5.421, 7.311], [-3.832, -10.842, 7.311], [-3.832, -5.421, 7.311], [-3.832, -0.0, 7.311], [-7.666, -0.0, 7.311], [-5.75, -6.785, 7.382], [-5.75, -1.364, 7.382], [-1.916, -6.785, 7.382], [-1.916, -1.364, 7.382], [-5.75, -12.206, 7.382], [-9.583, -12.206, 7.382], [-5.75, -9.48, 7.381], [-5.75, -4.059, 7.381], [-9.583, -9.48, 7.381], [-1.916, -4.059, 7.381], [-5.75, -14.901, 7.381], [-9.583, -14.901, 7.381], [-5.75, -8.132, 9.304], [-5.75, -2.71, 9.304], [-1.917, -8.132, 9.304], [-1.917, -2.71, 9.304], [-5.75, -13.553, 9.304], [-9.583, -13.553, 9.304], [-7.666, -9.487, 9.305], [-7.666, -4.066, 9.305], [-3.833, -9.487, 9.305], [-3.833, -4.066, 9.305], [-7.666, -14.908, 9.305], [-3.833, -14.908, 9.305], [-7.666, -6.776, 9.305], [-7.666, -1.355, 9.305], [-3.833, -6.776, 9.305], [-3.833, -1.355, 9.305], [-7.666, -12.197, 9.305], [-3.833, -12.197, 9.305], [-7.661, -10.815, 11.289], [-7.67, -5.444, 11.304], [-3.83, -10.843, 11.304], [-3.828, -5.446, 11.293], [-3.825, 0.017, 11.305], [0.002, 0.003, 11.251], [-5.768, -6.793, 11.242], [-5.783, -1.362, 11.259], [-1.895, -6.786, 11.22], [-1.886, -1.362, 11.274], [-5.778, -12.199, 11.246], [-9.552, -12.193, 11.225], [-5.726, -9.482, 11.211], [-5.769, -4.063, 11.265], [-9.596, -9.472, 11.241], [-1.908, -4.057, 11.277], [-5.692, -14.89, 11.267], [-9.636, -14.891, 11.267], [-5.727, -8.162, 13.008], [-5.717, -2.73, 13.029], [-9.583, -8.128, 13.022], [-2.027, -2.725, 13.062], [-5.814, -13.504, 13.047], [-9.552, -13.498, 13.018], [-7.706, -6.799, 13.168], [-7.655, -1.355, 13.303], [-3.801, -6.83, 13.058], [-3.835, -1.413, 13.108], [-7.68, -12.246, 13.157], [-3.814, -12.294, 13.056], [-7.628, -9.412, 13.058], [-7.666, -4.029, 13.278], [-3.864, -9.435, 13.136], [-3.839, -4.005, 13.139], [-7.644, -14.839, 13.07], [-3.84, -14.912, 13.387], [-11.938, -16.327, 15.077], [-8.292, -14.076, 16.077], [-12.187, -11.624, 15.881], [-12.013, -21.36, 15.347], [-15.904, -18.86, 16.061], [-12.209, -25.839, 16.039], [-15.994, -23.465, 16.07], [-13.055, -18.913, 17.006], [-9.696, -16.473, 17.301], [-13.256, -14.051, 17.358], [-13.362, -23.453, 17.513], [-9.73, -21.145, 17.44], [-9.695, -11.827, 17.612], [-17.305, -25.732, 17.646], [-14.588, -16.477, 20.051], [-10.754, -14.154, 20.051], [-6.921, -11.83, 20.051], [-14.588, -21.124, 20.051], [-10.754, -18.8, 20.051], [-14.588, -25.77, 20.051], [-10.754, -23.447, 20.051], [-12.032, -16.477, 21.664], [-8.199, -14.154, 21.664], [-12.032, -11.83, 21.664], [-12.032, -21.124, 21.664], [-15.865, -18.8, 21.664], [-12.032, -25.77, 21.664], [-15.865, -23.447, 21.664], [-13.31, -18.8, 24.062], [-9.477, -16.477, 24.062], [-13.31, -14.154, 24.062], [-13.31, -23.447, 24.062], [-9.477, -21.124, 24.062], [-9.477, -11.83, 24.062], [-17.143, -25.77, 24.062], [-14.588, -16.477, 25.675], [-10.754, -14.154, 25.675], [-6.921, -11.83, 25.675], [-14.588, -21.124, 25.675], [-10.754, -18.8, 25.675], [-14.588, -25.77, 25.675], [-10.754, -23.447, 25.675]]}, "structure_relaxed_by_DFT": {"cell_angstrom": [[-7.666, 0.0, 0.0], [-3.833, -16.263, 0.0], [0.0, 0.0, 31.175]], "elements": ["Ce", "Ce", "Ce", "Ce", "Ce", "Ce", "O", "O", "O", "O", "O", "O", "O", "O", "O", "O", "O", "O", "Ce", "Ce", "Ce", "Ce", "Ce", "Ce", "O", "O", "O", "O", "O", "O", "O", "O", "O", "O", "O", "O", "Ce", "Ce", "Ce", "Ce", "Ce", "Ce", "O", "O", "O", "O", "O", "O", "O", "O", "O", "O", "O", "O", "Ce", "Ce", "Ce", "Ce", "Ce", "Ce", "O", "O", "O", "O", "O", "O", "O", "O", "O", "O", "O", "O", "Ce", "Ce", "Ce", "Ce", "Ce", "Ce", "O", "O", "O", "O", "O", "O", "O", "O", "O", "O", "O", "O", "Bi", "Bi", "Bi", "Bi", "Bi", "Bi", "Bi", "Bi", "Bi", "Bi", "Bi", "Bi", "Bi", "Bi", "Bi", "Bi", "Bi", "Bi", "Bi", "Bi", "Bi", "Bi", "Bi", "Bi", "Bi", "Bi", "Bi", "Bi", "Bi", "Bi", "Bi", "Bi", "Bi", "Bi", "Bi", "Bi", "Bi", "Bi", "Bi", "Bi", "Bi", "Bi"], "positions_angstrom": [[-5.751, -8.131, 5.626], [-5.751, -2.71, 5.626], [-1.918, -8.131, 5.626], [-1.918, -2.71, 5.626], [-5.751, -13.552, 5.626], [-9.584, -13.552, 5.626], [-7.665, -9.412, 5.5], [-7.665, -3.991, 5.5], [-3.831, -9.412, 5.5], [-3.831, -3.991, 5.5], [-7.665, -14.833, 5.5], [-3.831, -14.833, 5.5], [-7.666, -6.844, 5.504], [-7.666, -1.423, 5.504], [-3.833, -6.844, 5.504], [-3.833, -1.423, 5.504], [-7.666, -12.265, 5.504], [-3.833, -12.265, 5.504], [-7.666, -10.842, 7.311], [-7.666, -5.421, 7.311], [-3.832, -10.842, 7.311], [-3.832, -5.421, 7.311], [-3.832, -0.0, 7.311], [-7.666, -0.0, 7.311], [-5.75, -6.785, 7.382], [-5.75, -1.364, 7.382], [-1.916, -6.785, 7.382], [-1.916, -1.364, 7.382], [-5.75, -12.206, 7.382], [-9.583, -12.206, 7.382], [-5.75, -9.48, 7.381], [-5.75, -4.059, 7.381], [-9.583, -9.48, 7.381], [-1.916, -4.059, 7.381], [-5.75, -14.901, 7.381], [-9.583, -14.901, 7.381], [-5.75, -8.132, 9.304], [-5.75, -2.71, 9.304], [-1.917, -8.132, 9.304], [-1.917, -2.71, 9.304], [-5.75, -13.553, 9.304], [-9.583, -13.553, 9.304], [-7.666, -9.487, 9.305], [-7.666, -4.066, 9.305], [-3.833, -9.487, 9.305], [-3.833, -4.066, 9.305], [-7.666, -14.908, 9.305], [-3.833, -14.908, 9.305], [-7.666, -6.776, 9.305], [-7.666, -1.355, 9.305], [-3.833, -6.776, 9.305], [-3.833, -1.355, 9.305], [-7.666, -12.197, 9.305], [-3.833, -12.197, 9.305], [-7.662, -10.826, 11.263], [-7.667, -5.432, 11.276], [-3.829, -10.841, 11.272], [-3.83, -5.432, 11.268], [-3.83, 0.007, 11.272], [0.002, 0.0, 11.24], [-5.78, -6.781, 11.236], [-5.782, -1.358, 11.24], [-1.885, -6.784, 11.231], [-1.88, -1.36, 11.25], [-5.771, -12.198, 11.23], [-9.557, -12.196, 11.223], [-5.724, -9.478, 11.22], [-5.767, -4.06, 11.243], [-9.602, -9.477, 11.225], [-1.902, -4.056, 11.246], [-5.689, -14.891, 11.259], [-9.637, -14.896, 11.256], [-5.745, -8.14, 13.003], [-5.697, -2.719, 13.013], [-9.609, -8.144, 13.006], [-1.982, -2.721, 13.028], [-5.795, -13.51, 13.023], [-9.538, -13.519, 13.014], [-7.676, -6.794, 13.225], [-7.652, -1.366, 13.277], [-3.814, -6.84, 13.05], [-3.826, -1.409, 13.075], [-7.66, -12.238, 13.154], [-3.824, -12.309, 13.052], [-7.647, -9.399, 13.045], [-7.672, -4.014, 13.217], [-3.826, -9.437, 13.15], [-3.824, -4.008, 13.11], [-7.651, -14.83, 13.047], [-3.83, -14.916, 13.383], [-11.891, -16.331, 15.136], [-8.262, -14.12, 16.129], [-12.1, -11.612, 15.88], [-11.956, -21.405, 15.367], [-15.892, -18.848, 16.117], [-12.133, -25.887, 16.024], [-15.953, -23.445, 16.101], [-13.027, -18.914, 17.027], [-9.668, -16.488, 17.44], [-13.153, -14.114, 17.312], [-13.271, -23.461, 17.507], [-9.687, -21.147, 17.527], [-9.617, -11.84, 17.669], [-17.24, -25.739, 17.675], [-14.62, -16.472, 19.979], [-10.787, -14.149, 19.979], [-6.954, -11.826, 19.979], [-14.62, -21.119, 19.979], [-10.787, -18.796, 19.979], [-14.62, -25.766, 19.979], [-10.787, -23.442, 19.979], [-12.064, -16.472, 21.592], [-8.231, -14.149, 21.592], [-12.064, -11.826, 21.592], [-12.064, -21.119, 21.592], [-15.898, -18.796, 21.592], [-12.064, -25.766, 21.592], [-15.898, -23.442, 21.592], [-13.342, -18.796, 23.99], [-9.509, -16.472, 23.99], [-13.342, -14.149, 23.99], [-13.342, -23.442, 23.99], [-9.509, -21.119, 23.99], [-9.509, -11.826, 23.99], [-17.176, -25.766, 23.99], [-14.62, -16.472, 25.603], [-10.787, -14.149, 25.603], [-6.954, -11.826, 25.603], [-14.62, -21.119, 25.603], [-10.787, -18.796, 25.603], [-14.62, -25.766, 25.603], [-10.787, -23.442, 25.603]]}, "notes_on_the_results": {"warnings": ["The ceramic's top, from which the height is taken, is at its highest O, and 0.27 Å above the bare face's. Of the atoms in its outer 1 Å, 4 of 12 O have risen by 0.11 to 0.27 Å. The rest have kept their heights within 0.1 Å."]}, "run_times": ["search of a film's placings with PET-MAD (132 atoms): 142 s on 16 vCPUs (Intel Xeon).", "r²SCAN+rVV10 relaxation of a slab, 4 runs (90 to 132 atoms): 789 to 4,807 s each on 16 vCPUs (AMD EPYC, Intel Xeon).", "r²SCAN+rVV10 relaxation of a slab, 2 runs (42 atoms): 50 to 235 s each on 16 vCPUs (AMD EPYC).", "r²SCAN+rVV10 levels of a slab (132 atoms): 1,024 s on 16 vCPUs (AMD EPYC)."]}